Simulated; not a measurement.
{"reaction": "ZnH(NEt2) → Zn + HNEt2", "what": "Reductive elimination of H–NEt2 from (diethylamido)hydridozinc, in the gas", "ligands": {"NEt2": "diethylamido"}, "about": "Each species is calculated as one uncharged molecule in vacuum, in its lowest form found, whatever its form in a real solid, liquid or vapour. Molecules are chosen to fill series, and some have never been made.", "series": ["Reductive elimination of H–NEt2 from MH(NEt2), in the gas", "Reductive elimination of H–X from ZnHX, in the gas"], "method": {"program": "The DFT code, in Gaussian basis sets, with all electrons and scalar relativity (X2C).", "structures": "Shapes, conformers and spins were searched with the learned potential OrbMol-v2. The lowest few of each spin were then relaxed in PBE0-D3(BJ), which also gave the harmonic vibrations. That used x2c-TZVPPall on C and H, and the energies' basis on other atoms.", "energies": "Single points on those structures, each with a search for lower electronic states, in x2c-TZVPPall (quadruple zeta from K on) with added diffuse functions, and with no counterpoise correction. Open shells are unrestricted, and so is a singlet where that lowers it. Each species has the spin that is lowest in ωB97M-V, which is the main method. ωB97M(2) is a double hybrid.", "CCSD(T)": "On restricted Hartree–Fock orbitals, in x2c-TZVPPall, plus MP2's change on going to x2c-QZVPPall with added diffuse functions. Hf to Hg instead have cc-pwCVTZ-PP and cc-pwCVQZ-PP, with core potentials. The valence is correlated, with any shells just under it, and the rest is frozen. It isn't extrapolated to a complete basis.", "thermal_terms": "An ideal gas at 1 bar, of rigid rotors with PBE0-D3(BJ)'s unscaled harmonic vibrations. The entropy of modes under about 100 cm⁻¹ is damped by Grimme's formula. Only one conformer counts, so entropies and free energies of floppy molecules are rough. All the methods share these terms, and the spin–orbit shift.", "charges_and_bond_orders": "Intrinsic charges and spin populations come from the DFT code's own form of intrinsic atomic orbitals, and bond orders are Wiberg–Mayer indices in similar orbitals.", "spin_orbit_coupling": "Only degenerate radicals' first-order lowering is counted, from their PBE0 orbitals, or for a free atom from the DFT code's built-in PBE atom."}, "check_against_measurements": "This reaction counts as unchecked, as the check had too few cases like it. On 16 measured enthalpies of reductive elimination (of H2, CH4, SiH4 or a halogen, mostly from groups 13 and 14), ωB97M-V is off by a mean of 11 kJ/mol (3.7%), and passes the marks that were set beforehand.", "check_of_the_search": "Of 139 random reactions that were searched again, with 2.5 times the effort and other random starts, 0 of 263 species and 2 of 32 saddles came out over 4 kJ/mol lower. The largest fall in a barrier was 41 kJ/mol (13%). The reaction enthalpies moved by a mean of 0.1 kJ/mol (0.04%). That leaves out 1 whose repeat hadn't ended.", "doubts": ["Some of these results are doubtful; see the notes after them."], "products_less_reactants": {"enthalpy_at_298_K_kJ_per_mol": {"ωB97M-V": 1.7, "PBE0-D3(BJ)": 2.5, "r²SCAN-D4": 25.8, "ωB97M(2)": 10.1, "CCSD(T)": 20.5}, "agreement": "The 5 values leave its sign open, as at least one is within 4 kJ/mol of zero. They span 24 kJ/mol.", "its_parts_kJ_per_mol": {"ωB97M-V electronic energy": -12.6, "spin–orbit shift": 0.0, "PBE0-D3(BJ) zero-point energy": 13.3, "heating to 298 K": 1.0}, "PBE0-D3(BJ)_entropy_at_298_K_J_per_mol_K": 117, "ωB97M-V_Gibbs_energy_at_1_bar_kJ_per_mol": {"298 K": -33, "500 K": -57, "700 K": -81}, "D3(BJ)_dispersion's_part_of_PBE0's_value_kJ_per_mol": 9.2}, "barrier": {"path": "One step, in the reactant's spin, in which a hydrogen moves from the centre to the ligand, which leaves. No other mechanism was searched, and one may be faster.", "search": "It's the lowest found in 32 tries with the learned potential OrbMol-v2, refined in PBE0-D3(BJ). Only the potential's own saddle, which lies close by, was followed downhill to both sides.", "check_against_measurements": "This reaction counts as unchecked, as the check had too few cases like it. A check on 9 measured activation energies (of β-hydride elimination from alkyls of B, Al and Ga, and of the decay of SiH4, Si2H6 and GeH4) missed its marks, as only 5 gave a saddle in PBE0. With ωB97M-V added for such saddles, 9 of the same cases give one, and ωB97M-V is off by a mean of 10 kJ/mol (6.3%), and most on Si2H6, whose saddle lies under its products. Its changes between like molecules are 83% off, and too few are clear for a verdict.", "from_the_separate_reactants_to_the_saddle_without_tunnelling": {"enthalpy_at_298_K_kJ_per_mol": {"ωB97M-V": 265.6, "PBE0-D3(BJ)": 243.4, "r²SCAN-D4": 233.2, "ωB97M(2)": 267.7, "CCSD(T)": 241.7}, "agreement": "The 5 values agree on its sign. They span 35 kJ/mol, or 13% of ωB97M-V's.", "its_parts_kJ_per_mol": {"ωB97M-V electronic energy": 273.5, "spin–orbit shift": 0.0, "PBE0-D3(BJ) zero-point energy": -7.4, "heating to 298 K": -0.5}, "PBE0-D3(BJ)_entropy_at_298_K_J_per_mol_K": 4, "ωB97M-V_Gibbs_energy_at_1_bar_kJ_per_mol": {"298 K": 264, "500 K": 264, "700 K": 263}, "D3(BJ)_dispersion's_part_of_PBE0's_value_kJ_per_mol": -0.8}, "saddle_in_PBE0-D3(BJ)": {"imaginary_wavenumber_cm⁻¹": 1106, "breaking": [{"bond": "Zn–H", "length_Å": 1.635, "order": 0.47}, {"bond": "Zn–N", "length_Å": 2.051, "order": 0.33}], "forming": [{"bond": "N–H", "length_Å": 1.8, "order": 0.41}], "moving_hydrogen's_intrinsic_charge_e": -0.21, "centre's_intrinsic_charge_e": 0.64, "atoms_Å": "Zn 0.000 0.000 0.000; H 1.489 -0.228 -0.636; C 1.536 2.754 -0.492; C 1.218 2.161 -1.848; N 0.601 0.862 -1.761; C 0.412 0.258 -3.055; C -0.127 -1.154 -2.973; H 0.633 2.851 0.119; H 2.248 2.132 0.053; H 1.969 3.749 -0.602; H 2.134 2.109 -2.454; H 0.542 2.837 -2.397; H -0.283 0.884 -3.638; H 1.355 0.264 -3.620; H -0.286 -1.561 -3.972; H -1.084 -1.182 -2.446; H 0.569 -1.810 -2.446"}}, "rates": {"method": "Transition-state theory for this one path, with no tunnelling or recrossing. It's capped where the step or its reverse would outrun the collisions of hard spheres 5 Å across. It's the forward rate alone, in the high-pressure limit, so a small molecule at a reactor's pressure can be far slower, and a surface far faster. The rates aren't checked against measurements, and an error of 10 kJ/mol changes one 8-fold at 300 °C. The methods share their entropies, whose error can be tenfold too, and isn't in the spread.", "200 °C": {"log10_of_the_rate_per_s": {"ωB97M-V": -16.1, "PBE0-D3(BJ)": -13.7, "r²SCAN-D4": -12.5, "ωB97M(2)": -16.4, "CCSD(T)": -13.5}, "spread_across_methods_in_powers_of_ten": 3.8, "in_ωB97M-V": {"set_by": "the saddle", "ΔH_kJ_per_mol": 265, "log10_of_the_prefactor_of_exp(−ΔH/RT)_per_s": 13.1}}, "300 °C": {"log10_of_the_rate_per_s": {"ωB97M-V": -10.9, "PBE0-D3(BJ)": -8.9, "r²SCAN-D4": -8.0, "ωB97M(2)": -11.1, "CCSD(T)": -8.8}, "spread_across_methods_in_powers_of_ten": 3.1, "in_ωB97M-V": {"set_by": "the saddle", "ΔH_kJ_per_mol": 265, "log10_of_the_prefactor_of_exp(−ΔH/RT)_per_s": 13.2}}, "400 °C": {"log10_of_the_rate_per_s": {"ωB97M-V": -7.3, "PBE0-D3(BJ)": -5.6, "r²SCAN-D4": -4.8, "ωB97M(2)": -7.4, "CCSD(T)": -5.4}, "spread_across_methods_in_powers_of_ten": 2.7, "in_ωB97M-V": {"set_by": "the saddle", "ΔH_kJ_per_mol": 264, "log10_of_the_prefactor_of_exp(−ΔH/RT)_per_s": 13.2}}}, "species": [{"species": "ZnH(NEt2)", "name": "(diethylamido)hydridozinc", "formula": "C4H11NZn", "spin": "singlet", "starts_relaxed": {"by the learned potential": 32, "by DFT, until clearly higher": 1}, "in_PBE0-D3(BJ)": {"bonds_to_the_centre": [{"ligand": "H", "count": 1, "distances_Å": {"Zn–H": 1.505}, "bond_order": 0.63, "relaxed_force_constant_N_per_m": 236, "ligand's_intrinsic_charge_e": -0.47}, {"ligand": "NEt2", "count": 1, "distances_Å": {"Zn–N": 1.813}, "bond_order": 0.45, "relaxed_force_constant_N_per_m": 335, "ligand's_intrinsic_charge_e": -0.7}], "angles_degrees": {"H–Zn–N": [180]}, "centre's_charge_e": {"intrinsic": 1.17, "Bader": 0.87}, "dipole_moment_D": 0.7, "highest_filled_level_eV": -5.7, "orbital_gap_eV": 5.45, "zero_point_energy_kJ_per_mol": 379.2, "entropy_at_298_K_J_per_mol_K": 377, "strongest_harmonic_infrared_bands_[cm⁻¹,km/mol]": [[1227, 90], [1246, 67], [2011, 125], [2947, 323], [3125, 62]], "atoms_Å": "Zn 0.000 0.000 0.000; H -0.130 -0.772 1.285; C 0.984 2.828 -0.243; C 0.633 2.283 -1.611; N 0.157 0.929 -1.549; C -0.188 0.382 -2.832; C -0.687 -1.043 -2.731; H 0.110 2.825 0.415; H 1.773 2.231 0.226; H 1.345 3.855 -0.306; H 1.521 2.349 -2.262; H -0.123 2.937 -2.074; H -0.961 0.999 -3.320; H 0.683 0.409 -3.509; H -0.944 -1.445 -3.712; H -1.584 -1.100 -2.107; H 0.078 -1.697 -2.298"}}, {"species": "Zn", "name": "zinc atom", "formula": "Zn", "spin": "singlet", "spins_tried": ["singlet", "triplet"], "in_PBE0-D3(BJ)": {"dipole_moment_D": 0.0, "highest_filled_level_eV": -6.69, "orbital_gap_eV": 6.14, "zero_point_energy_kJ_per_mol": 0.0, "entropy_at_298_K_J_per_mol_K": 161, "atoms_Å": "Zn 0.000 0.000 0.000"}}, {"species": "HNEt2", "name": "diethylamine", "formula": "C4H11N", "smiles": "CCNCC", "spin": "singlet"}], "notes_on_the_results": {"doubts": ["In ωB97M-V, the saddle is a mixture of spins (⟨S²⟩ is 0.29, against 0.00 for a pure singlet), and its energy isn't corrected for that."]}, "run_times": ["search over shapes, conformers and spins, with the learned potential OrbMol-v2, 2 runs (16 to 17 atoms): 92 to 100 s each on 4 vCPUs (AMD EPYC).", "PBE0-D3(BJ) relaxations and vibrations, in the DFT code (17 atoms): 140 s on 8 vCPUs (AMD EPYC).", "single points in four functionals, with PBE0's charges and bond orders, in the DFT code, 2 runs (17 atoms): 86 to 161 s each on 8 vCPUs (AMD EPYC).", "PBE0-D3(BJ) relaxations and vibrations, in the DFT code, 2 runs (1 to 16 atoms): 7 to 40 s each on 4 vCPUs (AMD EPYC).", "single points in four functionals, with PBE0's charges and bond orders, in the DFT code, 2 runs (1 to 16 atoms): 11 to 66 s each on 4 vCPUs (AMD EPYC).", "CCSD(T) in a triple-zeta basis, and MP2 in a quadruple-zeta one, in the DFT code, 3 runs (16 to 17 atoms): 30 to 296 s each on 16 vCPUs (AMD EPYC).", "CCSD(T) in a triple-zeta basis, and MP2 in a quadruple-zeta one, in the DFT code (1 atoms): 3 s on 4 vCPUs (AMD EPYC).", "search for the saddle point, with the learned potential OrbMol-v2 (17 atoms): 180 s on 4 vCPUs (Intel Xeon).", "PBE0-D3(BJ) saddle search and vibrations, in the DFT code (17 atoms): 208 s on 8 vCPUs (AMD EPYC)."]}